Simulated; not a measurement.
{"formula": "CsAs2Se3", "space_group": "Pnma", "property": "point defect", "of": {"defect": "Cl on Se's site", "site": ["Se", "4c", 0.0945, 0.25, 0.5936]}, "method": {"name": "r²SCAN+rVV10 supercell at one k-point, searched from several starting structures in PBEsol, corrected for its size, and set against HSE06's band edges", "program": "VASP 6.6.1, with our DFT code for the band edges and the permittivity, and pydefect 0.10.1 for the correction"}, "notes": ["Charges from +1 to −1 were calculated, in a supercell of 96 atoms whose images lie 14.9 Å apart. There, at one mean-value k-point, away from Γ, VASP relaxed twelve defect structures with PBEsol, and then, with r²SCAN+rVV10, the best at each charge that the defect held. A relaxation stops, often at its first step in the second functional, once it is predicted to gain under 4 meV more in the first or 8 meV in the second, and that gain is counted. One that runs out of steps may have up to 50 meV left. The size correction (after Kumagai and Oba) uses a static permittivity of 10.2 to 16.5 by axis. Of three sites it is on the one that is lowest at a charge of +1, by 0.03 and 0.18 eV in PBEsol. Its other charges were started only there, and on another site its levels may differ. Of the four sites that Se has, only three were calculated.", "Cl₂ is taken as no richer than at 1000 K and 1 bar, and all else is at 0 K.", "The remaining notes are on the crystal's structure and ground state.", "The gap in r²SCAN+rVV10 is typically 20 to 30% too narrow, by our tests."], "caution": "Some of these results are doubtful; see the notes after them.", "structure": {"cell": {"a": 14.734, "b": 7.474, "c": 13.357}, "sites": [["Cs", "4c", 0.0808, 0.25, 0.0964], ["Cs", "4c", 0.4061, 0.25, 0.0886], ["As", "4c", 0.2896, 0.25, 0.434], ["As", "4c", 0.4852, 0.25, 0.7785], ["As", "8d", 0.2439, 0.5812, 0.2275], ["Se", "4c", 0.0945, 0.25, 0.5936], ["Se", "4c", 0.3918, 0.25, 0.57], ["Se", "8d", 0.1151, 0.5117, 0.3372], ["Se", "8d", 0.1396, 0.0085, 0.8545]], "relaxed_in": "r²SCAN+rVV10", "starting_structure": "a calculated one from the Materials Project"}, "values": {"host_band_gap_eV": 2.08, "stable_charges": [1, 0, -1], "transition_levels": [{"charges": "+1/0", "above_valence_band_eV": 1.16, "below_conduction_band_eV": 0.91}, {"charges": "0/-1", "above_valence_band_eV": 1.28, "below_conduction_band_eV": 0.8}], "formation_energy_with_fermi_level_at_valence_band_top_eV": {"+1": 0.03, "0": 1.19, "-1": 2.47}, "formation_energy_with_fermi_level_in_mid_gap_eV": 1.06, "growth_for_these_energies": {"favours_the_defect": "most", "chemical_potentials_from_elements_at_0_K_eV": {"Cl": -1.98, "Se": -0.23}, "in_equilibrium_with": ["elemental As", "solid As₂Se₃ from the Materials Project", "solid CsCl from the Materials Project"]}, "unpaired_electrons": {"+1": 0, "0": 1, "-1": 0}, "capture_of_a_carrier": {"charge_before": 0, "captures": "hole", "zero_phonon_line_eV": 1.16, "relaxation_energy_eV": 0.48, "mean_phonon_energy_meV": 12, "huang_rhys_factor": 40.2, "classical_barrier_to_nonradiative_capture_eV": 0.24, "emission_peak_if_radiative_eV": 0.68, "emission_width_at_300_K_eV": 0.38}}, "ground_state": {"method": "r²SCAN+rVV10", "program": "our DFT code", "energy_above_hull_meV_per_atom": 0, "magnetic_order": "none"}, "notes_on_the_results": {"notes": ["Aligned by the mean electrostatic potential, HSE06's valence-band top lies 0.19 eV below r²SCAN+rVV10's, and its conduction-band bottom 0.23 eV above r²SCAN+rVV10's, whose gap is 1.67 eV with the supercell's settings. Unless it is said below, a deep level stays put while those edges move, so its depth changes by that edge's shift.", "At a charge of +1, it has 1 As at 2.40 Å, where Se had 1 As at 2.35 Å. At a charge of 0, with one unpaired electron and 62% of the atoms' spin on two As, it has 4 As at 3.02 to 3.36 Å and 3 Cs at 3.51 to 3.64 Å, where Se had 3 As at 2.35 to 3.23 Å and 3 Cs at 3.69 to 3.74 Å, and lies 0.3 Å off the site. At a charge of −1, it has 4 As at 3.17 to 3.21 Å, 3 Cs at 3.53 to 3.67 Å and 2 Se at 3.69 to 3.72 Å, where Se had 3 As at 2.35 to 3.23 Å and 3 Cs at 3.69 to 3.74 Å, and lies 0.4 Å off the site.", "At a charge of 0 the defect can capture a hole from the valence-band top, which frees 1.16 eV. The atoms then move, by 6.8 amu^½ Å in mass-weighted distance, and give 0.48 eV to phonons, so the emission peaks at 0.68 eV. By the forces that set off that motion, the phonons' mean energy is 12 meV, and so the Huang–Rhys factor is 40. That makes the band 0.18 eV wide at half its height in the cold, and 0.38 eV at 300 K. The two states' parabolas cross 0.24 eV up, which is the classical barrier to capture without light. Any error in HSE06's gap passes into these energies. Stiff modes rule the phonons' mean energy, so the Huang–Rhys factor is a lower bound. In our tests in GaN, this method's emission peaks were 0.15 to 0.9 eV too low.", "The charge 0 is stable by only 0.06 eV, which is within this method's error, so it may not be stable at all. Only the nearest neighbours are listed, so longer bonds may be left out."], "on_the_method": {"known_error": "Twenty donors' levels were 0.15 eV from measured ones on average, but the seven deeper than 0.1 eV were 0.4 off and the worst 1.4; formation energies were 0.5 eV off for Schottky and Frenkel pairs, nearly all in halides, and a like calculation of neutral oxygen vacancies was 0.8 eV off."}}, "run_times": {"this_property": ["Our DFT code, r²SCAN single point, 2 runs (48 atoms): 22 s (12 k-points) and 33 s (45 k-points) on 16 vCPUs (AMD EPYC).", "Our DFT code, r²SCAN single point with band energies, 3 runs (48 atoms): from 36 s (16 k-points, bands at 4 k-points) to 1.9 min (12 k-points, bands at 57 k-points) on 16 vCPUs (AMD EPYC), summing to 4.0 min.", "Our DFT code, HSE06 single point with band energies (48 atoms, 4 k-points, bands at 3 k-points): 1.9 h on 32 vCPUs (AMD EPYC).", "Our DFT code, r²SCAN DFPT Γ-point phonons, permittivity and Born charges with their ground state (48 atoms, 12 k-points, further k-points of its own for the field's response): 8.6 min on 16 vCPUs (AMD EPYC).", "pydefect, finite-size charge corrections, 13 runs: 2 to 3 s each on 4 vCPUs, summing to 29 s.", "Its runs, timed or not, include those on the perfect crystal, and any on an element, but not those behind its hull of competing phases."]}}